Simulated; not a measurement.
{"formula": "YMgCu4", "space_group": "F-43m", "property": "Bader charges", "method": {"name": "r²SCAN, with Bader's analysis of the density", "program": "our DFT code", "known_error": "In our tests on over 100 crystals, our DFT code's and VASP's mean charges of an element differed by 0.01 e in the median, and by about 0.3 e at most, in perchlorates, where our DFT code's match a calculation with all the electrons."}, "notes": ["A Bader charge is not an oxidation state: in a salt it's usually smaller, and in an alloy it also counts how the atoms share the space.", "Our own script averages the atoms' charges, and gives any maximum of the density on a bond between two like atoms of a non-metal or metalloid to those atoms.", "Electrons between the atoms, as in an electride, count as an atom's unless the density has a maximum there."], "values": {"mean_charges_e": {"Y": 1.56, "Mg": 1.51, "Cu": -0.77}, "mean_basin_volumes_Å3": {"Y": 15.4, "Mg": 6.5, "Cu": 17.6}}, "structure": {"cell": {"a": 7.168}, "sites": [["Y", "4a", 0, 0, 0], ["Mg", "4c", 0.25, 0.25, 0.25], ["Cu", "16e", 0.6237, 0.6237, 0.6237]], "relaxed_in": "r²SCAN", "starting_structure": "a calculated one from the Materials Project"}, "ground_state": {"method": "r²SCAN", "program": "our DFT code", "energy_above_hull_meV_per_atom": 0, "magnetic_order": "none"}, "run_times": {"this_property": ["Our DFT code, r²SCAN single point with Bader charges (6 atoms, 1,024 k-points): 17 s on 4 vCPUs (AMD EPYC)."]}}